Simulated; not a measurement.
{"formula": "La5V3O7S6", "space_group": "Pmmn", "property": "Bader charges", "method": {"name": "r²SCAN, with Bader's analysis of the density", "program": "our DFT code", "known_error": "In our tests on over 100 crystals, our DFT code's and VASP's mean charges of an element differed by 0.01 e in the median, and by about 0.3 e at most, in perchlorates, where our DFT code's match a calculation with all the electrons."}, "notes": ["Sites are numbered by element in the order of the structure's list, and are given only where an element's atoms differ by 0.05 e or more.", "A Bader charge is not an oxidation state: in a salt it's usually smaller, and in an alloy it also counts how the atoms share the space.", "Our own script averages the atoms' charges, and gives any maximum of the density on a bond between two like atoms of a non-metal or metalloid to those atoms.", "Electrons between the atoms, as in an electride, count as an atom's unless the density has a maximum there.", "The remaining notes are on the crystal's structure and ground state.", "Without a U, r²SCAN can turn an insulating oxide or halide with moments into a metal.", "r²SCAN can give a metal moments that are too large, or that the real one lacks, and can choose the wrong order."], "caution": "The crystal's structure or ground state is in some doubt; see the notes after the results.", "values": {"mean_charges_e": {"La": 2.09, "V": 1.83, "O": -1.27, "S": -1.17}, "charges_of_unlike_sites_e": {"V1": 1.88, "V2": 1.8, "O1": -1.32, "O2": -1.29, "O3": -1.26, "O4": -1.23, "S1": -1.08, "S2": -1.18, "S3": -1.19, "S4": -1.19}, "mean_basin_volumes_Å3": {"La": 18.3, "V": 8.7, "O": 12.4, "S": 24.4}}, "structure": {"origin_choice": 2, "cell": {"a": 3.808, "b": 17.972, "c": 10.257}, "sites": [["La", "2a", 0.25, 0.25, 0.2316], ["La", "4e", 0.25, 0.0866, 0.5865], ["La", "4e", 0.25, 0.6344, 0.0287], ["V", "2b", 0.25, 0.75, 0.3127], ["V", "4e", 0.25, 0.0565, 0.2488], ["O", "2b", 0.25, 0.75, 0.902], ["O", "4e", 0.25, 0.1269, 0.1114], ["O", "4e", 0.25, 0.5028, 0.3957], ["O", "4e", 0.25, 0.6506, 0.2892], ["S", "2a", 0.25, 0.25, 0.5403], ["S", "2a", 0.25, 0.25, 0.8581], ["S", "4e", 0.25, 0.013, 0.8505], ["S", "4e", 0.25, 0.6299, 0.6464]], "relaxed_in": "r²SCAN", "starting_structure": "a calculated one from the Open Quantum Materials Database"}, "ground_state": {"method": "r²SCAN", "program": "our DFT code", "energy_above_hull_meV_per_atom": 0, "magnetic_order": "ferromagnetic", "kind_of_order_is_decided_in_this_method": false}, "notes_on_the_results": {"notes": ["The remaining notes are on the crystal's structure and ground state.", "The magnetic order is undecided, since the lowest states are too close to rank with confidence.", "The ground state's Fermi level lies about 0.2 eV above a gap of about 0.8 eV, with 2 electrons between them for every 42 atoms."]}, "run_times": {"this_property": ["Our DFT code, r²SCAN single point with Bader charges (42 atoms, 144 k-points, spin-polarised): 2.9 min on 16 vCPUs (Intel Xeon)."]}}